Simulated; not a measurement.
{"material": "amorphous SiO₂/largely crystalline HfO₂ with an oxide layer of 50% Be and 50% V, at 10.9×10¹⁴ cations/cm²", "family": "thinner and thicker dipole layers between amorphous silica and largely crystalline hafnia", "design": {"dopant": "V", "codopant": "Be", "share": 50, "cations": 12}, "added_cations_1e14_per_cm2": {"Be": 5.44, "V": 5.44}, "method": "Learned potentials made this structure. NEP89 quenched the two films, and PET-MAD relaxed them, and then, with every mass set to 25 u, melted the middle of the stack at 5000 K, held it at 3200 K for 4.5 ps, cooled it to 1400 K in 9 ps and then to 100 K, and relaxed it. r²SCAN at 500 eV (PAW, Γ point, dipole correction) then relaxed it for up to 12 steps, towards 0.12 eV/Å. Atoms tagged 0 stayed where the potentials put them, and those tagged 2 moved as one body. The undoped stacks' and crystalline oxides' values were calculated beforehand in the DFT code, with the same PAW files. A threshold shift is the vacuum step of a blank, which is the same stack with a layer of HfO₂, less this stack's. The blank's layer has as many cations as this one. What HSE06 adds to the blank is taken from a blank with eight. No cell was tested for whether bonds still join the silica to the hafnia.", "check_against_measurements": "At this dose the method failed its check. With La, Al and Y, mean shifts from the blank were 0.37 V off, where predicting no shift gives 0.29, though the three came out in the measured order. From the stack with no layer, which wasn't the check's zero, they were 0.20 V off. The measured values were interpolated or scaled from other doses, and the other elements and quantities are unchecked at this one. No measured shift was compared for Be. No measured shift was compared for V.", "limits": "There is no silicon channel, gate metal or fixed charge, and the layer was put at the interface by hand. The potentials have no explicit long-range electrostatics. PET-MAD's energies favour large dipoles more than r²SCAN's do, so it probably exaggerates differences between layers. The slab's free faces can set its gap. The melt's height is fixed by an assumed volume for each oxide, which the added thickness mostly repeats.", "note": "This is one small glass. Its step scatters from glass to glass by 0.6 to 1.2 V, depending on the layer, so only the mean of many is a prediction. A state's shares are as the DFT code divides it among the atoms, and another division would give other shares.", "zero_of_the_shifts": "The blank only adds HfO₂ to HfO₂, which should shift nothing, yet its vacuum step lies 0.41 ± 0.05 V from that of the stack with no layer, for an unknown cause. So the zero of these shifts is unsure by about that much, and those from the blank were mostly more negative than the measured ones. This layer's mean shift is negative from the blank and positive from the stack with no layer, so the calculation doesn't show which way it moves a threshold.", "threshold_shift_of_all_cells_V": {"mean": -0.042, "standard_error": 0.078, "cells": 124, "mean_from_the_stack_with_no_layer": 0.357}, "r2SCAN": {"vacuum_step_hafnia_less_silica_eV": -1.711, "slab_gap_eV": 1.837, "highest_filled_state_shares": {"Si": 0.04, "O": 0.94, "Hf": 0.0, "Be": 0.02, "V": 0.0}, "lowest_empty_state_shares": {"Si": 0.0, "O": 0.25, "Hf": 0.03, "Be": 0.0, "V": 0.71}, "threshold_shift_V": -0.015, "largest_force_left_eV_per_angstrom": 0.071, "dopants": {"Be": {"effective_coordination_number": 3.28, "oxygen_bond_angstrom": 1.59, "share_of_its_oxygens_on_Si": 0.56, "share_of_its_oxygens_on_Hf": 0.5}, "V": {"effective_coordination_number": 4.07, "oxygen_bond_angstrom": 1.747, "share_of_its_oxygens_on_Si": 0.22, "share_of_its_oxygens_on_Hf": 0.7}}, "Si_O_Si_bridges": 40, "oxygens_on_one_Si": 16, "O_O_bonds": 0}, "structure_from_the_learned_potentials": {"cell_angstrom": [10.5, 10.5, 30.0], "elements": "Si Si O O O O Si Si O Si Si Si O O Si O O O O O Si Si Si O Si Si O O Si Si O Si O O O O O Si Si O O O O O O O O O O O Si O Si O O O Si O O O Si O O O O O O O O Si Si O O O O O O O O Hf Hf O Hf Hf O O Hf O O Hf Hf O O O Hf O O O O O O O Hf O O Hf Hf Hf Hf O O Hf Hf O O O Hf Hf O O O O O O Hf O O Hf Hf O O O O Hf O O Hf O O O Hf O Hf O O O Be O O V O V O O V O O O Be Be V O O Be O V O O O O O V O O O Be Be", "tags": "010100010111011111010101011000001110111100011011101101011010000110011010122222112222222112211212121211111112222112212221112122121212211111221111111111111111111111111111111111111", "positions_angstrom": [[0.085, 1.847, 6.32], [1.091, 8.202, 9.374], [5.733, 1.923, 8.982], [1.224, 3.162, 11.352], [9.48, 2.924, 5.689], [9.494, 8.159, 6.26], [8.336, 3.964, 6.316], [3.361, 7.597, 13.766], [6.788, 7.422, 6.03], [2.859, 3.31, 11.199], [6.991, 1.817, 10.074], [3.006, 0.64, 12.468], [6.843, 3.628, 5.741], [3.35, 7.419, 12.156], [3.409, 8.612, 11.07], [3.346, 4.422, 12.226], [6.981, 9.328, 13.09], [9.694, 3.797, 9.924], [8.656, 5.58, 6.211], [9.593, 9.528, 17.559], [0.212, 9.227, 6.611], [0.247, 3.496, 12.643], [4.4, 2.756, 8.588], [9.219, 6.163, 17.295], [8.275, 7.118, 6.692], [8.641, 7.31, 9.872], [1.89, 8.971, 10.561], [4.267, 8.167, 5.249], [3.259, 9.254, 5.999], [3.869, 7.798, 8.367], [1.657, 8.867, 5.888], [5.261, 3.991, 6.002], [9.264, 10.365, 12.217], [4.373, 3.756, 15.067], [4.167, 5.994, 17.157], [4.216, 2.88, 5.377], [2.418, 8.717, 14.339], [7.775, 9.807, 11.776], [7.9, 2.31, 16.711], [3.491, 3.505, 9.702], [1.594, 2.156, 5.771], [10.28, 0.24, 6.124], [2.362, 7.375, 8.795], [4.446, 8.199, 9.857], [0.899, 2.314, 16.479], [8.092, 7.309, 8.312], [8.395, 1.511, 9.3], [3.454, 1.823, 11.495], [7.24, 3.304, 10.783], [3.715, 9.208, 7.569], [8.521, 4.346, 10.92], [8.168, 5.895, 10.562], [5.203, 6.975, 5.928], [9.19, 2.211, 17.688], [8.313, 3.641, 7.896], [10.267, 2.08, 13.327], [10.472, 0.486, 13.108], [0.012, 2.103, 7.922], [10.29, 7.366, 9.89], [4.516, 6.73, 7.368], [3.172, 1.799, 6.048], [5.078, 5.465, 5.302], [3.427, 1.845, 7.659], [1.069, 4.44, 13.618], [9.287, 4.227, 12.342], [3.462, 0.288, 5.492], [4.916, 3.97, 7.614], [3.9, 9.885, 11.957], [6.904, 0.546, 11.092], [9.313, 2.744, 8.79], [10.271, 6.278, 15.99], [0.502, 9.185, 8.23], [1.343, 9.806, 16.685], [4.323, 4.241, 22.939], [1.846, 2.486, 24.696], [4.655, 5.991, 24.75], [9.905, 2.484, 24.751], [1.846, 5.988, 24.697], [0.179, 2.784, 20.668], [4.792, 5.719, 15.384], [3.212, 9.488, 23.223], [7.095, 9.49, 24.695], [5.8, 7.737, 24.325], [0.549, 4.233, 24.326], [4.323, 0.739, 22.939], [1.795, 7.739, 22.738], [0.548, 7.734, 24.325], [0.086, 0.885, 19.26], [8.316, 6.007, 21.011], [0.551, 0.734, 24.326], [8.463, 9.487, 23.223], [0.883, 4.372, 18.719], [5.616, 9.307, 20.398], [9.575, 0.735, 22.938], [4.855, 2.76, 18.56], [7.045, 7.734, 22.738], [4.554, 9.38, 17.578], [1.846, 9.486, 24.696], [2.662, 0.139, 18.934], [7.097, 5.99, 24.698], [8.119, 0.73, 19.403], [8.728, 4.099, 19.35], [6.956, 4.319, 20.555], [5.826, 9.96, 15.255], [5.786, 2.648, 20.514], [1.78, 7.79, 20.582], [1.903, 4.249, 20.613], [3.212, 5.99, 23.224], [5.798, 0.737, 24.326], [4.654, 9.487, 24.75], [7.093, 2.486, 24.695], [9.738, 5.978, 19.393], [9.461, 9.619, 19.545], [9.906, 5.985, 24.748], [1.795, 4.237, 22.74], [2.958, 9.565, 21.133], [8.462, 2.484, 23.224], [8.463, 5.985, 23.223], [4.652, 2.491, 24.751], [8.104, 9.404, 21.13], [2.729, 2.387, 21.09], [5.007, 0.816, 19.261], [9.573, 4.233, 22.939], [8.2, 2.45, 21.097], [3.212, 2.49, 23.223], [7.045, 0.736, 22.739], [0.579, 5.984, 20.794], [5.798, 4.238, 24.327], [10.301, 0.574, 16.493], [7.043, 4.239, 22.74], [5.742, 6.034, 20.853], [1.795, 0.74, 22.738], [9.574, 7.736, 22.936], [6.882, 7.715, 20.631], [6.787, 5.942, 16.245], [6.113, 7.259, 18.598], [6.561, 0.703, 20.634], [5.942, 4.538, 18.803], [4.324, 7.739, 22.937], [9.905, 9.485, 24.75], [1.655, 0.676, 20.642], [3.012, 6.038, 21.034], [4.426, 6.0, 19.209], [8.156, 0.97, 15.78], [9.242, 6.04, 14.718], [0.448, 9.43, 20.884], [0.476, 8.604, 17.371], [6.112, 1.82, 14.362], [0.911, 5.144, 16.178], [1.462, 3.761, 17.131], [6.584, 5.091, 13.911], [7.483, 7.186, 17.53], [7.475, 8.451, 16.626], [8.431, 7.699, 19.17], [7.774, 5.121, 15.014], [0.406, 7.737, 15.971], [4.41, 1.312, 16.486], [1.432, 0.309, 12.436], [5.941, 8.91, 14.135], [2.468, 4.928, 13.348], [9.34, 2.37, 19.689], [3.402, 1.181, 13.968], [4.943, 7.648, 14.333], [1.237, 9.075, 15.252], [0.536, 7.756, 18.851], [4.047, 9.657, 19.14], [0.044, 10.275, 14.595], [3.056, 6.069, 14.32], [3.573, 4.183, 19.492], [3.062, 3.429, 17.307], [6.503, 2.433, 17.434], [4.56, 2.062, 14.937], [8.028, 8.58, 10.695], [3.423, 7.88, 19.31], [8.14, 3.589, 15.69], [4.889, 10.297, 16.396], [6.876, 0.544, 14.93]]}, "structure_after_r2SCAN": {"cell_angstrom": [10.5, 10.5, 30.0], "elements": "Si Si O O O O Si Si O Si Si Si O O Si O O O O O Si Si Si O Si Si O O Si Si O Si O O O O O Si Si O O O O O O O O O O O Si O Si O O O Si O O O Si O O O O O O O O Si Si O O O O O O O O Hf Hf O Hf Hf O O Hf O O Hf Hf O O O Hf O O O O O O O Hf O O Hf Hf Hf Hf O O Hf Hf O O O Hf Hf O O O O O O Hf O O Hf Hf O O O O Hf O O Hf O O O Hf O Hf O O O Be O O V O V O O V O O O Be Be V O O Be O V O O O O O V O O O Be Be", "tags": "010100010111011111010101011000001110111100011011101101011010000110011010122222112222222112211212121211111112222112212221112122121212211111221111111111111111111111111111111111111", "positions_angstrom": [[0.085, 1.847, 6.32], [1.092, 8.204, 9.37], [5.733, 1.923, 8.982], [1.264, 3.054, 11.329], [9.48, 2.924, 5.689], [9.494, 8.159, 6.26], [8.336, 3.964, 6.316], [3.486, 7.408, 13.667], [6.788, 7.422, 6.03], [2.902, 3.155, 11.179], [6.994, 1.806, 10.062], [3.099, 0.519, 12.408], [6.843, 3.628, 5.741], [3.354, 7.249, 12.059], [3.426, 8.509, 11.048], [3.452, 4.139, 12.298], [7.156, 9.479, 13.21], [9.718, 3.782, 9.927], [8.656, 5.58, 6.211], [9.701, 9.225, 17.423], [0.212, 9.227, 6.611], [0.295, 3.386, 12.622], [4.4, 2.756, 8.588], [9.365, 5.93, 17.16], [8.275, 7.118, 6.692], [8.644, 7.286, 9.873], [1.917, 8.936, 10.569], [4.267, 8.167, 5.249], [3.259, 9.254, 5.999], [3.869, 7.798, 8.367], [1.657, 8.867, 5.888], [5.261, 3.991, 6.002], [9.38, 10.324, 12.131], [4.667, 3.555, 15.03], [4.317, 5.759, 17.016], [4.216, 2.88, 5.377], [2.591, 8.539, 14.291], [7.866, 9.824, 11.759], [8.025, 2.033, 16.496], [3.504, 3.495, 9.708], [1.594, 2.156, 5.771], [10.28, 0.24, 6.124], [2.362, 7.375, 8.795], [4.48, 8.161, 9.84], [0.996, 2.082, 16.326], [8.092, 7.309, 8.312], [8.397, 1.506, 9.289], [3.472, 1.633, 11.329], [7.259, 3.281, 10.791], [3.715, 9.208, 7.569], [8.546, 4.31, 10.932], [8.214, 5.869, 10.588], [5.203, 6.975, 5.928], [9.293, 1.93, 17.533], [8.313, 3.641, 7.896], [10.354, 1.969, 13.325], [10.575, 0.381, 13.083], [0.012, 2.103, 7.922], [10.29, 7.373, 9.894], [4.516, 6.73, 7.368], [3.172, 1.799, 6.048], [5.078, 5.465, 5.302], [3.427, 1.845, 7.659], [1.127, 4.344, 13.575], [9.321, 4.113, 12.35], [3.462, 0.288, 5.492], [4.916, 3.97, 7.614], [3.98, 9.722, 11.984], [6.95, 0.524, 11.086], [9.313, 2.744, 8.79], [10.413, 6.064, 15.858], [0.502, 9.185, 8.23], [1.482, 9.57, 16.616], [4.403, 3.928, 22.797], [1.927, 2.173, 24.554], [4.736, 5.678, 24.608], [9.986, 2.171, 24.609], [1.927, 5.675, 24.555], [0.285, 2.443, 20.507], [4.956, 5.524, 15.261], [3.293, 9.175, 23.081], [7.176, 9.176, 24.553], [5.881, 7.424, 24.183], [0.629, 3.92, 24.184], [4.403, 0.426, 22.798], [1.876, 7.426, 22.596], [0.628, 7.421, 24.183], [0.205, 0.575, 19.062], [8.415, 5.701, 20.865], [0.632, 0.421, 24.184], [8.544, 9.174, 23.081], [0.992, 4.06, 18.577], [5.727, 9.016, 20.27], [9.656, 0.422, 22.796], [4.983, 2.456, 18.364], [7.126, 7.421, 22.596], [4.63, 9.073, 17.441], [1.927, 9.173, 24.554], [2.827, -0.094, 18.829], [7.177, 5.676, 24.556], [8.263, 0.446, 19.258], [8.826, 3.791, 19.2], [7.053, 4.008, 20.406], [5.901, 9.747, 15.211], [5.886, 2.337, 20.343], [1.907, 7.492, 20.434], [2.015, 3.936, 20.461], [3.292, 5.677, 23.082], [5.878, 0.424, 24.184], [4.735, 9.174, 24.608], [7.174, 2.173, 24.553], [9.844, 5.657, 19.26], [9.585, 9.299, 19.409], [9.986, 5.672, 24.606], [1.876, 3.924, 22.598], [3.059, 9.266, 20.994], [8.542, 2.171, 23.082], [8.543, 5.672, 23.081], [4.733, 2.178, 24.61], [8.206, 9.104, 20.978], [2.836, 2.081, 20.955], [5.212, 0.499, 19.048], [9.653, 3.92, 22.798], [8.298, 2.141, 20.95], [3.293, 2.176, 23.081], [7.126, 0.423, 22.597], [0.686, 5.676, 20.64], [5.878, 3.925, 24.185], [10.417, 0.316, 16.422], [7.123, 3.926, 22.598], [5.844, 5.73, 20.717], [1.876, 0.426, 22.596], [9.654, 7.423, 22.794], [6.983, 7.407, 20.485], [6.956, 5.7, 16.072], [6.244, 6.954, 18.461], [6.692, 0.413, 20.486], [6.05, 4.24, 18.657], [4.404, 7.426, 22.795], [9.986, 9.172, 24.608], [1.754, 0.391, 20.495], [3.112, 5.722, 20.891], [4.536, 5.692, 19.07], [8.294, 0.695, 15.583], [9.377, 5.86, 14.589], [0.561, 9.143, 20.748], [0.607, 8.356, 17.255], [6.259, 1.548, 14.209], [1.054, 4.94, 16.073], [1.578, 3.519, 16.973], [6.767, 4.907, 13.701], [7.615, 6.914, 17.392], [7.581, 8.209, 16.529], [8.553, 7.397, 19.036], [7.94, 4.877, 14.814], [0.56, 7.515, 15.838], [4.545, 1.103, 16.421], [1.529, 0.209, 12.419], [6.014, 8.757, 14.078], [2.554, 4.749, 13.337], [9.44, 2.045, 19.503], [3.529, 1.119, 13.87], [5.099, 7.465, 14.128], [1.4, 8.85, 15.19], [0.668, 7.489, 18.722], [4.19, 9.379, 19.016], [0.164, 10.085, 14.514], [3.197, 5.891, 14.248], [3.68, 3.873, 19.337], [3.178, 3.195, 17.133], [6.656, 2.198, 17.258], [4.765, 1.858, 14.856], [8.013, 8.531, 10.745], [3.566, 7.583, 19.202], [8.29, 3.343, 15.512], [4.99, 10.088, 16.342], [7.058, 0.152, 14.599]]}, "run_times": ["melt and quench of 2 cells with the learned potential PET-MAD, 64 runs (177 atoms): 2,160 to 5,797 s each on 4 vCPUs (AMD EPYC, Intel Xeon).", "r²SCAN relaxation, 128 runs (177 atoms): 133 to 955 s each on 16 vCPUs (AMD EPYC, Intel Xeon).", "HSE06 single point, 4 runs (177 atoms): 702 to 1,275 s each on 16 vCPUs (AMD EPYC, Intel Xeon)."]}